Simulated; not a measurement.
{"formula": "GeP2", "space_group": "Pbam", "property": "point defect", "of": {"defect": "S on P's site", "site": ["P", "4g", 0.1561, 0.2957, 0]}, "method": {"name": "r²SCAN+rVV10 supercell at one k-point, searched from several starting structures in PBEsol, corrected for its size, and set against HSE06's band edges", "program": "VASP 6.6.1, with our DFT code for the band edges and the permittivity, and pydefect 0.10.1 for the correction"}, "notes": ["Charges from +1 to −1 were calculated, in a supercell of 72 atoms whose images lie 10.1 Å apart. There, at one mean-value k-point, away from Γ, VASP relaxed 13 defect structures with PBEsol, and then, with r²SCAN+rVV10, the best at each charge that the defect held. A relaxation stops, often at its first step in the second functional, once it is predicted to gain under 4 meV more in the first or 8 meV in the second, and that gain is counted. One that runs out of steps may have up to 50 meV left. The size correction (after Kumagai and Oba) uses a static permittivity of 9.5 to 12.1 by axis. Of three sites it is on the one that is lowest at a charge of +1, by 0.02 and 0.49 eV in PBEsol. Its other charges were started only there, and on another site its levels may differ. Of the four sites that P has, only three were calculated.", "Only the nearest neighbours are listed, so longer bonds may be left out.", "The remaining notes are on the crystal's structure and ground state.", "The gap in r²SCAN+rVV10 is typically 20 to 30% too narrow, by our tests."], "caution": "The crystal's structure or ground state is in some doubt; see the notes after the results.", "structure": {"cell": {"a": 10.056, "b": 14.477, "c": 3.504}, "sites": [["Ge", "4g", 0.0849, 0.1429, 0], ["Ge", "4h", 0.1978, 0.7686, 0.5], ["P", "4g", 0.1561, 0.2957, 0], ["P", "4g", 0.2242, 0.5486, 0], ["P", "4h", 0.0542, 0.8959, 0.5], ["P", "4h", 0.1123, 0.6121, 0.5]], "relaxed_in": "r²SCAN+rVV10", "starting_structure": "a guess, made by putting other elements into another crystal's structure, and relaxing or resizing it with learned potentials"}, "values": {"host_band_gap_eV": 1.64, "stable_charges": [1, -1], "transition_levels": [{"charges": "+1/-1", "above_valence_band_eV": 1.47, "below_conduction_band_eV": 0.17}], "formation_energy_with_fermi_level_at_valence_band_top_eV": {"+1": -0.15, "-1": 2.79}, "formation_energy_with_fermi_level_in_mid_gap_eV": 0.67, "growth_for_these_energies": {"favours_the_defect": "most", "chemical_potentials_from_elements_at_0_K_eV": {"S": -0.64, "P": 0.0}, "in_equilibrium_with": ["elemental P", "solid GeP from the Materials Project", "solid GePS (structure by analogy)"]}}, "ground_state": {"method": "r²SCAN+rVV10", "program": "our DFT code", "energy_above_hull_meV_per_atom": 3, "magnetic_order": "none"}, "notes_on_the_results": {"notes": ["Aligned by the mean electrostatic potential, HSE06's valence-band top lies 0.23 eV below r²SCAN+rVV10's, and its conduction-band bottom 0.20 eV above r²SCAN+rVV10's, whose gap is 1.21 eV with the supercell's settings. Unless it is said below, a deep level stays put while those edges move, so its depth changes by that edge's shift.", "The level (+1/−1) takes more than one electron at once (negative U), and there the charge 0 lies 0.13 eV higher by a hydrogen-like estimate.", "At a charge of +1, it has 3 Ge at 2.33 to 2.36 Å, where P had 3 Ge at 2.32 Å. At a charge of −1, it has 2 Ge at 2.27 to 2.35 Å, where P had 3 Ge at 2.32 Å (of which 1 Ge is now 2.82 Å away), and lies 0.5 Å off the site.", "These energies put the crystal 3 meV per atom above its competing phases of other formulas, which is within the functional's error, so it is taken as level with them, which narrows the chemical potentials' range or fixes them.", "With the Fermi level less than 0.15 eV above the valence-band top its energy is below zero, so it would form until it had pushed the Fermi level back.", "The remaining notes are on the crystal's structure and ground state.", "Learned potentials relaxed some other structures of this formula and put them higher, and DFT didn't calculate them, so one may still be lower."], "on_the_method": {"known_error": "Twenty donors' levels were 0.15 eV from measured ones on average, but the seven deeper than 0.1 eV were 0.4 off and the worst 1.4; formation energies were 0.5 eV off for Schottky and Frenkel pairs, nearly all in halides, and a like calculation of neutral oxygen vacancies was 0.8 eV off."}}, "run_times": {"this_property": ["Our DFT code, r²SCAN single point (24 atoms, 20 k-points): 12 s on 4 vCPUs (AMD EPYC).", "Our DFT code, r²SCAN single point (24 atoms, 84 k-points): 12 s on 16 vCPUs (AMD EPYC).", "Our DFT code, r²SCAN single point with band energies, 2 runs (24 atoms, 20 k-points): 8 s (bands at 14 k-points) and 15 s (bands at 43 k-points) on 16 vCPUs (AMD EPYC).", "Our DFT code, r²SCAN single point with band energies, 2 runs (24 atoms, 20 k-points): 14 s (bands at 7 k-points) and 17 s (bands at 12 k-points) on 4 vCPUs (AMD EPYC).", "Our DFT code, HSE06 single point with band energies (24 atoms, 32 k-points, bands at 3 k-points): 3.4 min on 32 vCPUs (Intel Xeon).", "Our DFT code, r²SCAN single point with band energies (24 atoms, 32 k-points, bands at 4 k-points): 28 s on 4 vCPUs (Intel Xeon).", "Our DFT code, r²SCAN DFPT Γ-point phonons, permittivity and Born charges with their ground state (24 atoms, 60 k-points, further k-points of its own for the field's response): 7.1 min on 16 vCPUs (Intel Xeon).", "pydefect, finite-size charge corrections, 12 runs: 2 to 3 s each on 4 vCPUs (AMD EPYC), summing to 27 s.", "Its runs, timed or not, include those on the perfect crystal, and any on an element, but not those behind its hull of competing phases."]}}